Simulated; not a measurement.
{"property": "core-level binding energies and their shifts (XPS)", "surface": "amorphous InGaZnO₄ with 6.9 OH per nm²", "species": "HfCl4 (hafnium tetrachloride), adsorbed whole. Its Hf is bonded to 2 O of the surface; 1 of its Cl is bonded to 1 Ga of the surface; 1 of its Cl is bonded to 1 Zn of the surface. It accepts 3 hydrogen bonds. Within the slab 3 Zn–O and 1 O–H bonds opened and 1 Ga–O, 2 Zn–O and 1 O–H bonds formed.", "structure_from": "r²SCAN+rVV10 in our DFT code relaxed it, after a search with a learned potential. It's the lowest structure found in which the adsorbate stays whole, and its reactions, which may lead lower, weren't searched for. In that functional it lies at -3.34 eV from the clean slab and the free adsorbate.", "series": ["Core levels after adsorption of compounds of Hf on amorphous InGaZnO₄ with 6.9 OH per nm², changing the ligands", "Core levels after adsorption of the compounds MCl4 on amorphous InGaZnO₄ with 6.9 OH per nm², changing the central atom M", "Core levels after adsorption of HfCl4 on hydroxylated amorphous oxides, changing the oxide"], "slab": "The slab was cut from a glass that the learned potential PET-MAD-S 1.6 quenched from the melt, and that r²SCAN+rVV10 relaxed to zero stress. Its lower part is held, and carries three split water molecules. That potential placed the water, and annealed the slab, and r²SCAN+rVV10 then chose among several forms. Here its cell has 55 O, 12 Zn, 12 In, 12 Ga, 14 H, Hf and 4 Cl in all, on 1.16 nm², which makes 0.86 of the added species per nm². This is one patch of 1.2 nm² of one glass, whose sites differ from each other and from other patches'. The clean face is metastable, as a rearranged form of a slab of 105 atoms lies about 0.4 eV lower in r²SCAN+rVV10.", "definition": "A binding energy is the energy that takes one electron out of that atom's core shell, with the other electrons relaxed and the nuclei held, as in the main line of an X-ray photoelectron spectrum (XPS). It counts from the clean face's vacuum level, with the substrate's own lines held where they are on the clean face, as spectra are aligned in practice. A measured spectrum counts from the sample's Fermi level, and so lies several eV lower, so it's the distances between the lines here, the substrate's included, that compare with one. A shift is this line less the other, so that a positive one is a higher binding energy. Its initial-state part is the change in the depth of the shell's Kohn–Sham level without a hole, and its final-state part is the rest, which is negative where the hole is better screened. Satellites, multiplets and vibrations are left out.", "method": "Plane-wave PAW DFT in VASP 6.6.1, in r²SCAN, HSE06 and PBEsol, all on that one structure, with a cutoff of 450 eV, real-space projectors, Gaussian smearing of 0.05 eV, the Γ point, and the Coulomb kernel cut off across the vacuum. The PAW files are O, Zn, In_d, Ga_d, H, Hf_sv_GW and Cl_GW. Each energy is the difference of two self-consistent total energies, with and without the hole (ΔSCF). The hole is spherical and has no spin, and the rest of the core is frozen. The runs have no spin. The electron leaves the slab. Our own classical correction turns the thin slab, with a hole in every cell, into a thick solid with one hole. It treats the hole as a charge in a layered dielectric (after Komsa and Pasquarello, Phys. Rev. Lett. 110, 095505, 2013), whose permittivity is the slab's own answer to a field in r²SCAN. With a hole the bands' fillings are held, with few or no empty bands, so VASP's warnings of too few bands and of their order are expected. The energy is minimised until a step gains under 3 meV, or for at most 16 steps (twice, if those still gain over 30), in PBEsol from the ground state's orbitals, and then in each other functional from the last one's. That aims at the state which grows out of the ground state, though where the hole pulls an empty level down, electrons can drift into it. Charges are Bader's, from critic2, and count the hole's own. They're only a rough guide to a shift, since a hole makes its atom's basin swell, and the border between two atoms of one element moves easily. So a species' gain of Bader electrons overstates what the hole draws from the slab, most of all where its atom is bonded to the surface. A bond here is a distance within about 0.4 Å of the sum of two covalent radii.", "scale": "The calculation gives only differences, so each functional is made to match one measured line of each element, which no shift depends on: Hf 4f7/2 at 14.2 eV from the Fermi level in hafnium (as given by the X-Ray Data Booklet), with HSE06 made to match r²SCAN on HfCl4 gas instead; Cl 2p3/2 at 207.39 eV in HCl gas (as given by Beach, 1985); Zn 2p3/2 at 1021.8 eV from the Fermi level in zinc (as given by the X-Ray Data Booklet), with HSE06 made to match r²SCAN on ZnMe2 gas instead; O 1s at 539.9 eV in H2O gas (as given by Ozaki et al., 2016); Ga 2p3/2 at 1116.4 eV from the Fermi level in gallium (as given by the X-Ray Data Booklet), with HSE06 made to match r²SCAN on GaMe3 gas instead; In 3d5/2 at 443.9 eV from the Fermi level in indium (as given by the X-Ray Data Booklet), with HSE06 made to match r²SCAN on InMe3 gas instead. ", "known_errors": "Our lab check was on OH, water and small molecules on oxides, half of them on TiO₂. r²SCAN missed 14 measured shifts between two lines of one element in one sample by 0.30 eV on average, or 11% of their mean size (HSE06 by 0.31 eV and PBEsol by 0.29 eV), and by 1.1 at most, and had the right sign in 14 of the 14 of 0.2 eV or more. It missed 4 distances between lines of unlike elements by 0.34 eV on average, or 0.16% (HSE06 by 0.26 eV and PBEsol by 0.53 eV), and by 0.5 at most. That met our own marks. It had no case like this one, with such a species on this sort of substrate, so these values' errors may be larger. A transition metal's own line in a compound is less sure: r²SCAN missed 6 measured shifts of Ti, Cr, Fe and Co between gases by 0.45 eV on average, or 18% (HSE06 by 0.30 eV). The scale of Hf, Zn, Ga and In is set in a metallic crystal, and carries over to other materials less well. On such scales r²SCAN's binding energies of gases were off from measurements by -0.1 to +0.1 eV for Sn, -1.2 to -0.3 eV for Ti, -1.1 to -0.3 eV for Cr, +0.3 to +0.4 eV for Fe and +0.2 to +0.9 eV for Co (at most 0.3%), and no other element was tested. A distance between such a line and another element's has that error too, and shifts between like compounds should be surer. On the molecules by which we chose the PAW files, r²SCAN's shifts differed on average from those of all-electron PySCF, whose whole core relaxes, by 0.04 eV for Hf (2%; 3 molecules; 0.25 eV in the final-state part alone), 0.09 eV for Cl (3%; 7 molecules; 0.03 eV in the final-state part alone), 0.14 eV for Zn (6%; 3 molecules; 0.29 eV in the final-state part alone), 0.03 eV for O (2%; 8 molecules; 0.05 eV in the final-state part alone), 0.04 eV for Ga (2%; 4 molecules; 0.29 eV in the final-state part alone) and 0.04 eV for In (2%; 3 molecules; 0.08 eV in the final-state part alone). In tests on a few insulators and semiconductors, a line moved by 0.03 eV on average and 0.16 at most with the holes twice as far apart, at the same coverage (21 holes, in PBEsol); by 0.03 eV on average and 0.10 at most with a thicker slab (9 holes, in PBEsol); by 0.01 eV on average and 0.08 at most with a finer k-mesh (15 holes, in PBEsol); by 0.03 eV on average and 0.13 at most with a cutoff of 600 eV and exact projectors (9 holes, in r²SCAN). Between our thin slabs of one compound, the distance of the substrate's own lines from each other varies by up to about 0.4 eV (0.7 in SrTiO₃). No shift of a surface species from a free molecule was checked against measurements, and such a one also has the error of the face's vacuum level. The lines are for this coverage, and include the field of the species in the other cells. In three PBEsol tests outside metals, a quarter of the coverage moved a line by 0.14 to 0.37 eV, or 14 to 27% of the species' change to the vacuum level. A line also depends on its structure: bonds 0.02 Å shorter moved one molecule's Hf 4f by 0.22 eV.", "doubts_on_the_structure": ["It counts as whole, but has 1 Hf–Cl bond stretched by over 18%, and so has gone part of the way to a reaction."], "not_calculated": "The lines of 4 further sorts of atom in or beside the species.", "substrate": {"about": "Its own lines are of a hole on one atom near the clean slab's middle, which is only 5 Å under its outermost atoms, moved by their initial-state shifts to the mean of that element's atoms there.", "binding_energy_eV": {"In 3d5/2": {"r²SCAN": 448.97, "HSE06": 449.05, "PBEsol": 448.82}, "Ga 2p3/2": {"r²SCAN": 1121.72, "HSE06": 1121.84, "PBEsol": 1121.49}, "Zn 2p3/2": {"r²SCAN": 1025.85, "HSE06": 1025.97, "PBEsol": 1025.75}, "O 1s": {"r²SCAN": 534.55, "HSE06": 534.54, "PBEsol": 534.64}}, "standard_deviation_of_those_atoms'_levels_in_r²SCAN_eV": {"In": 0.35, "Ga": 0.36, "Zn": 0.21, "O": 0.43}, "electronic_permittivity_in_the_slab's_middle_in_r²SCAN": 4.0, "change_of_the_vacuum_level_from_the_clean_face's_in_r²SCAN_eV": 0.86}, "lines": [{"line": "Hf 4f7/2", "atom": "Hf1", "which_is": "Hf in HfCl4, bonded to 4 Cl, and to 2 O of the surface", "atoms_like_it_with_itself": 1, "bond_lengths_ang": {"Cl": [2.36, 2.46, 2.53, 2.83], "surface O": [1.91, 2.1]}, "height_over_the_clean_face's_outermost_heavy_atom_ang": -0.2, "binding_energy_eV": {"r²SCAN": 21.74, "HSE06": 21.8, "PBEsol": 21.27}, "shifts": [{"from": "free HfCl4's Hf bonded to 4 Cl", "eV": {"r²SCAN": -2.53, "HSE06": -2.47, "PBEsol": -2.62}, "initial-state_part_in_r²SCAN_eV": -1.37, "final-state_part_in_r²SCAN_eV": -1.16}], "in_r²SCAN": {"bader_charge_without_and_with_the_hole_e": [2.49, 2.54], "species'_gain_of_bader_electrons_with_the_hole": 0.45, "correction_for_the_hole's_images_already_included_eV": 2.83}}, {"line": "Cl 2p3/2", "atom": "Cl2", "which_is": "Cl in HfCl4, bonded to Hf, and to Zn of the surface", "atoms_like_it_with_itself": 1, "bond_lengths_ang": {"Hf": [2.53], "surface Zn": [2.53]}, "hydrogen_bonds": ["accepted from O, 2.31 Å from the H"], "height_over_the_clean_face's_outermost_heavy_atom_ang": -1.5, "binding_energy_eV": {"r²SCAN": 203.62, "HSE06": 203.68, "PBEsol": 203.55}, "shifts": [{"from": "free HfCl4's Cl bonded to Hf", "eV": {"r²SCAN": -2.51, "HSE06": -2.47, "PBEsol": -2.59}, "initial-state_part_in_r²SCAN_eV": -1.11, "final-state_part_in_r²SCAN_eV": -1.4}], "in_r²SCAN": {"bader_charge_without_and_with_the_hole_e": [-0.68, 0.01], "species'_gain_of_bader_electrons_with_the_hole": 0.2, "correction_for_the_hole's_images_already_included_eV": 2.7}}, {"line": "Cl 2p3/2", "atom": "Cl3", "which_is": "Cl in HfCl4, bonded to Hf, and to Ga of the surface", "atoms_like_it_with_itself": 1, "bond_lengths_ang": {"Hf": [2.83], "surface Ga": [2.29]}, "height_over_the_clean_face's_outermost_heavy_atom_ang": 0.2, "binding_energy_eV": {"r²SCAN": 203.88, "HSE06": 203.93, "PBEsol": 203.8}, "shifts": [{"from": "free HfCl4's Cl bonded to Hf", "eV": {"r²SCAN": -2.25, "HSE06": -2.22, "PBEsol": -2.34}, "initial-state_part_in_r²SCAN_eV": -0.96, "final-state_part_in_r²SCAN_eV": -1.29}], "in_r²SCAN": {"bader_charge_without_and_with_the_hole_e": [-0.66, 0.04], "species'_gain_of_bader_electrons_with_the_hole": 0.28, "correction_for_the_hole's_images_already_included_eV": 2.8}}, {"line": "Cl 2p3/2", "atom": "Cl4", "which_is": "Cl in HfCl4, bonded to Hf", "atoms_like_it_with_itself": 1, "bond_lengths_ang": {"Hf": [2.36]}, "height_over_the_clean_face's_outermost_heavy_atom_ang": 1.9, "binding_energy_eV": {"r²SCAN": 203.29, "HSE06": 203.34, "PBEsol": 203.26}, "shifts": [{"from": "free HfCl4's Cl bonded to Hf", "eV": {"r²SCAN": -2.84, "HSE06": -2.81, "PBEsol": -2.87}, "initial-state_part_in_r²SCAN_eV": -1.82, "final-state_part_in_r²SCAN_eV": -1.02}], "in_r²SCAN": {"bader_charge_without_and_with_the_hole_e": [-0.65, 0.09], "species'_gain_of_bader_electrons_with_the_hole": 0.23, "correction_for_the_hole's_images_already_included_eV": 3.06}}, {"line": "Cl 2p3/2", "atom": "Cl5", "which_is": "Cl in HfCl4, bonded to Hf", "atoms_like_it_with_itself": 1, "bond_lengths_ang": {"Hf": [2.46]}, "hydrogen_bonds": ["accepted from O, 2.46 Å from the H", "accepted from O, 2.14 Å from the H"], "height_over_the_clean_face's_outermost_heavy_atom_ang": 0.9, "binding_energy_eV": {"r²SCAN": 203.84, "HSE06": 203.9, "PBEsol": 203.8}, "shifts": [{"from": "free HfCl4's Cl bonded to Hf", "eV": {"r²SCAN": -2.29, "HSE06": -2.25, "PBEsol": -2.34}, "initial-state_part_in_r²SCAN_eV": -1.21, "final-state_part_in_r²SCAN_eV": -1.08}], "in_r²SCAN": {"bader_charge_without_and_with_the_hole_e": [-0.69, 0.05], "species'_gain_of_bader_electrons_with_the_hole": 0.21, "correction_for_the_hole's_images_already_included_eV": 2.94}}, {"line": "Zn 2p3/2", "atom": "Zn6", "which_is": "surface Zn bonded to 4 O, and to Cl of the species", "atoms_like_it_with_itself": 1, "bond_lengths_ang": {"O": [1.88, 1.95, 2.07, 2.2], "species Cl": [2.53]}, "height_over_the_clean_face's_outermost_heavy_atom_ang": -3.5, "binding_energy_eV": {"r²SCAN": 1026.05, "HSE06": 1026.17, "PBEsol": 1025.9}, "shifts": [{"from": "the substrate's own line", "eV": {"r²SCAN": 0.21, "HSE06": 0.2, "PBEsol": 0.15}, "initial-state_part_in_r²SCAN_eV": 0.15, "final-state_part_in_r²SCAN_eV": 0.06}], "in_r²SCAN": {"bader_charge_without_and_with_the_hole_e": [1.3, 1.89], "correction_for_the_hole's_images_already_included_eV": 2.57}}, {"line": "O 1s", "atom": "O7", "which_is": "surface O bonded to 2 Zn, and to Hf of the species", "atoms_like_it_with_itself": 1, "bond_lengths_ang": {"Zn": [1.97, 2.02], "species Hf": [1.91]}, "height_over_the_clean_face's_outermost_heavy_atom_ang": -0.9, "binding_energy_eV": {"r²SCAN": 535.38, "HSE06": 535.37, "PBEsol": 535.45}, "shifts": [{"from": "the substrate's own line", "eV": {"r²SCAN": 0.83, "HSE06": 0.83, "PBEsol": 0.81}, "initial-state_part_in_r²SCAN_eV": 0.57, "final-state_part_in_r²SCAN_eV": 0.26}], "in_r²SCAN": {"bader_charge_without_and_with_the_hole_e": [-1.23, -0.76], "correction_for_the_hole's_images_already_included_eV": 2.75}}, {"line": "Ga 2p3/2", "atom": "Ga8", "which_is": "surface Ga bonded to 4 O, and to Cl of the species", "atoms_like_it_with_itself": 1, "bond_lengths_ang": {"O": [1.82, 1.85, 1.89, 2.26], "species Cl": [2.29]}, "height_over_the_clean_face's_outermost_heavy_atom_ang": -2.1, "binding_energy_eV": {"r²SCAN": 1122.08, "HSE06": 1122.22, "PBEsol": 1121.82}, "shifts": [{"from": "the substrate's own line", "eV": {"r²SCAN": 0.36, "HSE06": 0.38, "PBEsol": 0.33}, "initial-state_part_in_r²SCAN_eV": 0.24, "final-state_part_in_r²SCAN_eV": 0.12}], "in_r²SCAN": {"bader_charge_without_and_with_the_hole_e": [1.86, 2.21], "correction_for_the_hole's_images_already_included_eV": 2.64}}, {"line": "O 1s", "atom": "O9", "which_is": "surface O bonded to 2 H and In", "atoms_like_it_with_itself": 1, "bond_lengths_ang": {"H": [0.98, 1.0], "In": [2.21]}, "hydrogen_bonds": ["donated to O, 1.71 Å from the H", "donated to Cl, 2.14 Å from the H"], "height_over_the_clean_face's_outermost_heavy_atom_ang": 0.3, "binding_energy_eV": {"r²SCAN": 538.12, "HSE06": 538.18, "PBEsol": 537.93}, "shifts": [{"from": "the substrate's own line", "eV": {"r²SCAN": 3.57, "HSE06": 3.64, "PBEsol": 3.29}, "initial-state_part_in_r²SCAN_eV": 1.79, "final-state_part_in_r²SCAN_eV": 1.78}], "in_r²SCAN": {"bader_charge_without_and_with_the_hole_e": [-1.31, null], "correction_for_the_hole's_images_already_included_eV": 2.83}}], "agreement_of_the_functionals": {"shifts_whose_sign_they_agree_on": 9, "shifts_whose_sign_they_disagree_on": 0, "their_mean_span": "0.11 eV, or 6% of the shifts' mean size"}, "clean_face's_top_atoms'_binding_energies_in_r²SCAN_eV": ["O bonded to H, Ga and In, 2.7 Å deep: 535.99", "O bonded to H, Ga and In, 0.3 Å deep: 537.20", "Ga bonded to 4 O, 2.0 Å deep: 1121.90", "Ga bonded to 4 O, 2.5 Å deep: 1122.23", "Zn bonded to 4 O, 1.8 Å deep: 1026.25", "O bonded to H and Ga, 0.0 Å deep: 536.09", "O bonded to H and Ga, 0.4 Å deep: 536.46", "O bonded to H and 2 Zn, 1.8 Å deep: 536.45", "O bonded to H, In and Zn, 0.5 Å deep: 535.83", "Ga bonded to 5 O, 1.8 Å deep: 1122.26"], "structure": {"about": "In Å, with z along the outward normal. The atoms with lines are numbered, and the rest of the species and the slab's nearest atoms follow.", "cell_ang": [[10.829, 0.0, 0.0], [0.318, 10.751, 0.0], [0.0, 0.0, 24.0]], "atoms": ["Hf1 0.00 0.00 0.00", "Cl2 0.45 -2.14 -1.29", "Cl3 2.80 -0.19 0.32", "Cl4 -0.29 -1.18 2.03", "Cl5 0.17 2.22 1.05", "Zn6 0.41 -0.59 -3.29", "O7 -1.76 0.06 -0.74", "Ga8 3.04 0.05 -1.94", "O9 -2.68 3.12 0.48", "H -1.91 2.69 0.92", "H -3.35 2.39 0.33", "O 3.91 1.62 -2.25", "O 2.26 -0.43 -3.55", "O 4.19 -1.41 -2.30", "O -0.45 -1.89 -4.47", "Zn -2.05 0.99 -2.45", "Zn -3.68 -0.59 -0.75", "O -0.83 0.90 -4.00", "O 0.93 0.82 -1.69", "In -1.95 4.34 -1.22", "H -1.74 -2.19 -2.04", "H 0.59 4.20 -0.34", "H 0.84 1.70 -2.13", "O -4.43 1.09 0.06", "H 2.85 -2.92 0.37", "Zn -1.32 -0.29 -5.40", "O -3.94 0.37 -2.53", "Ga 3.44 -1.69 -4.18", "H -2.98 6.16 0.60", "O -2.52 6.09 -0.24", "Zn 0.64 -2.11 -5.98", "O -4.61 3.66 -1.89", "O -1.91 2.87 -2.61"]}, "run_times": ["the ground state of a slab in VASP, in PBEsol and then r²SCAN and then HSE06, with its answer to a field (110 atoms): 1,608 s on 16 vCPUs (Intel Xeon).", "a core hole of a slab in VASP, in PBEsol and then r²SCAN and then HSE06, 9 runs (110 atoms): 990 to 2,069 s each on 16 vCPUs (AMD EPYC, Intel Xeon)."]}